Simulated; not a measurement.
{"formula": "HfZn2Al3", "space_group": "Cmmm", "property": "relaxed structure and formation energy", "method": {"name": "r²SCAN", "program": "dft", "known_error": "On alloys and other crystals with few anions or none in our tests, it missed measured formation enthalpies by 0.05 eV per atom and volumes by 1.5% on average. Its competing phases and elements may have used any of our builds. Put on one zero, their energies agreed within 0.13 meV per atom in nine of ten, but about one magnetic run in fifty ended in another state."}, "notes": ["A learned potential took the relaxation's first steps, and DFT finished it. No distortion of lower symmetry was looked for, except any that an order of spins or orbitals brings, so the crystal may be unstable against one.", "The values with spin–orbit coupling rest on a further run, with no atom moved. All the others leave it out.", "The hull is built from a list of measured and predicted phases of these elements, in the same method. Most of those were relaxed by a learned potential and then loosely by DFT, which in a few left the potential's cell as it was.", "In our tests the cohesive energies of 22 transition metals missed by 0.4 eV per atom on average, and a compound carries its elements' errors in proportion.", "The states at the Fermi level are averaged over about 0.1 eV.", "A label such as Al1 counts that element's sites, in the structure's order.", "The formation energy is relative to hcp Hf, hcp Zn and fcc Al.", "Our list of phases has no other structure of this formula, so none was compared."], "structure": {"cell": {"a": 3.986, "b": 12.167, "c": 3.967}, "sites": [["Hf", "2a", 0, 0, 0], ["Zn", "4i", 0, 0.3284, 0], ["Al", "2c", 0.5, 0, 0.5], ["Al", "4j", 0, 0.1709, 0.5]], "relaxed_in": "r²SCAN", "before_relaxation": {"source": "a calculated one from the Alexandria database", "space_group": "Cmmm", "cell": {"a": 3.998, "b": 12.328, "c": 4.014}, "sites": [["Hf", "2a", 0, 0, 0], ["Zn", "4i", 0, 0.3294, 0], ["Al", "2c", 0.5, 0, 0.5], ["Al", "4j", 0, 0.1709, 0.5]]}}, "values": {"formation_energy_eV_per_atom": -0.228, "energy_above_hull_meV_per_atom": 64, "cohesive_energy_eV_per_atom": 3.57, "band_gap_eV": 0.0, "states_at_fermi_level_per_eV_per_atom": 0.25, "unenhanced_sommerfeld_coefficient_mJ_per_K2_per_mol_of_atoms": 0.58, "density_g_per_cm3": 6.74, "volume_Å3_per_atom": 16.03, "magnetic_order": "none", "formation_energy_with_spin_orbit_eV_per_atom": -0.228, "band_gap_with_spin_orbit_eV": 0.0, "states_at_fermi_level_with_spin_orbit_per_eV_per_atom": 0.24, "dimensions_of_bonding": 3, "is_polar": false, "nearest_neighbours_Å": {"Zn–Al": 2.76, "Hf–Al": 2.81}, "neighbours": {"Hf": "8 Al (4 at 2.81 and 4 at 2.87 Å) and 4 Zn at 2.89 Å [cuboctahedron]", "Zn": "8 Al (2 at 2.76, 4 at 2.81 and 2 at 2.88 Å), 2 Zn at 2.76 Å and 2 Hf at 2.89 Å [cuboctahedron]", "Al1": "4 Hf at 2.81 Å, 4 Al at 2.88 Å and 4 Zn at 2.88 Å [cuboctahedron]", "Al2": "6 Zn (2 at 2.76 and 4 at 2.81 Å), 4 Al (2 at 2.77 and 2 at 2.88 Å) and 2 Hf at 2.87 Å [cuboctahedron]"}, "shortest_distances_of_other_pairs_Å": {"Hf–Hf": 3.97}, "lowest_mixture_of_other_formulas": [{"formula": "HfAl3", "space_group": "I4/mmm", "share_of_atoms": 0.667, "formation_energy_eV_per_atom": -0.439, "structure_is_from": "the Materials Project"}, {"formula": "Zn", "share_of_atoms": 0.333}], "energy_above_that_mixture_meV_per_atom": 64}, "notes_on_the_results": {"notes": ["No lower state came from starting with parallel or opposed spins."]}, "run_times": {"relaxation_and_ground_state": ["The learned potential PET-MAD, first guess at the structure, which DFT may not use (6 atoms): 14 s on 4 vCPUs (AMD EPYC).", "r²SCAN single point, 10 runs: from 7 s (6 atoms, 336 k-points, light settings) to 26 s (12 atoms, 168 k-points, spin-polarised, light settings) on 4 vCPUs, summing to 2.2 min.", "r²SCAN single point, 2 runs (12 atoms, spin-polarised, light settings): 7 s (192 k-points) and 7 s (168 k-points) on 16 vCPUs (AMD EPYC).", "r²SCAN relaxation (6 atoms, 400 k-points, 6 steps): 16 s on 4 vCPUs (AMD EPYC).", "r²SCAN relaxation (6 atoms, 972 k-points, 4 steps): 10 s on 16 vCPUs (AMD EPYC).", "r²SCAN single point with band energies (6 atoms, 480 k-points, bands at 358 k-points): 7 s on 16 vCPUs (AMD EPYC).", "r²SCAN single point with density of states (6 atoms, 192 k-points, 1,536-point k-mesh for the density of states): 11 s on 4 vCPUs (AMD EPYC).", "r²SCAN+SOC single point with density of states (6 atoms, 192 k-points, 1,536-point k-mesh for the density of states): 16 s on 16 vCPUs (AMD EPYC).", "Together these used 24 vCPU-minutes."]}}